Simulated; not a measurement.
{"formula": "Pd3AuAs8", "space_group": "R-3", "property": "optical response and colour of a metal", "method": {"name": "r²SCAN", "program": "dft", "known_error": "In our tests on 21 metals, its reflectance near 633 nm missed the measured one by 4 percentage points in the median, but by 19 to 28 in copper, TiN and AuAl₂, and in an earlier test by 38 in VN."}, "notes": ["The spectrum is that of independent particles, without local fields or spin–orbit coupling. The free electrons' damping isn't calculated, but taken as 0.1 eV. The transitions between bands are smeared by 0.1 eV, and their lifetimes, which would smooth peaks and dips, are left out.", "A reflectance is a flat surface's at normal incidence, and the colour is that of its mirror reflection in daylight. They and ε are means over polarisations. The film is free-standing and has that mean ε, and the sunlight is AM1.5G. The sphere is far smaller than the wavelength, and a value for a range is a mean over photon energy. The dip is the lowest clear local minimum from 390 to 750 nm, and its place is only rough.", "The lowest plasmon is taken as the first energy at which ε₁ rises through zero with an ε₂ under 2, or under 5 if that zero is sharp. The strongest peak of energy loss can lie far higher. Over 8 eV ε₁ often grazes zero, so the plasmon can be many eV wide, and another zero could have counted. Its energy hasn't been tested against measurement."], "structure": {"cell": {"a": 8.593, "c": 10.545}, "sites": [["Pd", "9d", 0.5, 0, 0.5], ["Au", "3b", 0, 0, 0.5], ["As", "6c", 0, 0, 0.1157], ["As", "18f", 0.0115, 0.2613, 0.3694]], "relaxed_in": "r²SCAN", "starting_structure": "a calculated one, made by putting other elements into a structure from the Materials Project or the Crystallography Open Database and relaxing it with the learned potential PET-OMat"}, "values": {"unscreened_plasma_energy_of_free_electrons_eV": 3.31, "least_unscreened_plasma_energy_over_polarisations_eV": 3.21, "polarisation_of_plasmon_and_onset": "none, as they are those of the mean ε", "lowest_plasmon_eV": 19.17, "interband_onset_eV": null, "reflectance_percent": {"450 nm": 58, "550 nm": 60, "633 nm": 58, "650 nm": 58}, "permittivity_at_633_nm": {"ε1": 9.9, "ε2": 33}, "dip_in_reflectance": {"wavelength_nm": 490, "reflectance_percent": 56}, "interband_ε2": {"0.5 eV": 17, "0.75 eV": 22, "1 eV": 23, "1.25 eV": 32, "1.5 eV": 28, "2 eV": 33, "3 eV": 24, "5 eV": 8.1}, "colour_CIELAB": {"L*": 81, "a*": 0, "b*": 0, "C*": 1}, "sunlight_absorbed_by_an_opaque_piece_percent": 43, "daylight_through_a_10_nm_film_percent": 14, "width_of_hyperbolic_range_eV": 0.0, "absorption_of_a_small_sphere_in_water_um2_per_um3": {"400 to 700 nm": 9.2, "700 to 1350 nm": 3.2}, "mean_interband_ε2_from_800_to_2500_nm": 25}, "ground_state": {"method": "r²SCAN", "program": "dft", "energy_above_hull_meV_per_atom": 8, "magnetic_order": "none"}, "notes_on_the_results": {"notes": ["The free electrons' plasma energy is 3.31 eV (3.2 across c and 3.5 along c). The mean ε₁ first rises through zero at 0.51 eV, but with an ε₂ of 25 that is too damped to count as a plasmon. The lowest zero that is sharp, or has little loss, is the plasmon at 19.17 eV.", "Up to 8 eV, the mean ε₂ of the transitions between bands has a local peak of 33 at 2.0 eV. It is already over 1 at 0.3 eV, the lowest energy that is looked at, so no onset is given. A clear window, in which it stays under 1 just above the plasmon, is looked for only where the plasmon lies under 5 eV.", "The absorption of a small sphere of it in water has no strong, clear peak between 0.5 and 5 eV, but rises to 66 μm² per μm³ by 5 eV. The sphere's plasmon needs ε₁ near −3.5 and a small ε₂."]}, "run_times": {"this_property": ["r²SCAN single point with independent-particle optics (12 atoms, 250 k-points, 181 bands, k·p interpolation between the k-points): 2.2 min on 4 vCPUs (AMD EPYC)."]}}